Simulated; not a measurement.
{"formula": "Sc4Pd2InGa", "space_group": "R-3m", "property": "optical response and colour of a metal", "method": {"name": "r²SCAN", "program": "dft", "known_error": "In our tests on 21 metals, its reflectance near 633 nm missed the measured one by 4 percentage points in the median, but by 19 to 28 in copper, TiN and AuAl₂, and in an earlier test by 38 in VN."}, "notes": ["The spectrum is that of independent particles, without local fields or spin–orbit coupling. The free electrons' damping isn't calculated, but taken as 0.1 eV. The transitions between bands are smeared by 0.1 eV, and their lifetimes, which would smooth peaks and dips, are left out.", "A reflectance is a flat surface's at normal incidence, and the colour is that of its mirror reflection in daylight. They and ε are means over polarisations. The film is free-standing and has that mean ε, and the sunlight is AM1.5G. The sphere is far smaller than the wavelength, and a value for a range is a mean over photon energy.", "The lowest plasmon is taken as the first energy at which ε₁ rises through zero with an ε₂ under 2, or under 5 if that zero is sharp. The strongest peak of energy loss can lie far higher. Over 8 eV ε₁ often grazes zero, so the plasmon can be many eV wide, and another zero could have counted. Its energy hasn't been tested against measurement."], "values": {"unscreened_plasma_energy_of_free_electrons_eV": 4.85, "least_unscreened_plasma_energy_over_polarisations_eV": 4.79, "polarisation_of_plasmon_and_onset": "none, as they are those of the mean ε", "lowest_plasmon_eV": 12.97, "interband_onset_eV": null, "reflectance_percent": {"450 nm": 37, "550 nm": 36, "633 nm": 36, "650 nm": 36}, "permittivity_at_633_nm": {"ε1": 2.7, "ε2": 9.0}, "interband_ε2": {"0.5 eV": 24, "0.75 eV": 10, "1 eV": 8.3, "1.25 eV": 8.9, "1.5 eV": 8.9, "2 eV": 8.9, "3 eV": 9.2, "5 eV": 13}, "colour_CIELAB": {"L*": 67, "a*": 1, "b*": -1, "C*": 1}, "sunlight_absorbed_by_an_opaque_piece_percent": 49, "daylight_through_a_10_nm_film_percent": 42, "width_of_hyperbolic_range_eV": 0.0, "absorption_of_a_small_sphere_in_water_um2_per_um3": {"400 to 700 nm": 18, "700 to 1350 nm": 12}, "mean_interband_ε2_from_800_to_2500_nm": 10}, "structure": {"cell": {"a": 4.776, "c": 23.422}, "sites": [["Sc", "6c", 0, 0, 0.1291], ["Sc", "6c", 0, 0, 0.3794], ["Pd", "6c", 0, 0, 0.2562], ["In", "3a", 0, 0, 0], ["Ga", "3b", 0, 0, 0.5]], "relaxed_in": "r²SCAN", "starting_structure": "a calculated one from the Alexandria database"}, "ground_state": {"method": "r²SCAN", "program": "dft", "energy_above_hull_meV_per_atom": 57, "magnetic_order": "none"}, "notes_on_the_results": {"notes": ["The free electrons' plasma energy is 4.85 eV (4.9 across c and 4.8 along c). The mean ε₁ first rises through zero at 1.71 eV, but with an ε₂ of 8.7 that is too damped to count as a plasmon. The lowest zero that is sharp, or has little loss, is the plasmon at 12.97 eV.", "Up to 8 eV, the mean ε₂ of the transitions between bands has a local peak of 13 at 3.9 eV. It is already over 1 at 0.3 eV, the lowest energy that is looked at, so no onset is given. A clear window, in which it stays under 1 just above the plasmon, is looked for only where the plasmon lies under 5 eV.", "The absorption of a small sphere of it in water has no strong, clear peak between 0.5 and 5 eV, but rises to 42 μm² per μm³ by 5 eV. The sphere's plasmon needs ε₁ near −3.5 and a small ε₂.", "From 4.66 eV to 4.84 eV, ε₁ is negative for one polarisation and positive for another. But to count as hyperbolic it has to be larger in size than ε₂ in both, and no such range is 0.05 eV wide. Within that stretch it comes nearest at 4.76 eV, where ε is 0.15 + 12i across c and −0.61 + 12i along c."]}, "run_times": {"this_property": ["r²SCAN single point with independent-particle optics (8 atoms, 500 k-points, 129 bands, k·p interpolation between the k-points): 72 s on 4 vCPUs (Intel Xeon)."]}}